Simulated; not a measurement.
{"property": "binding energies and charge levels of a defect pair", "host": "wurtzite AlN", "formula": "AlN", "space_group": "P6_3mc", "defect": "Mg on a site of Al next to Zn on a site of Al", "symbol": "Mg_Al–Zn_Al", "method": "The defects' values and the gaps are calculated by DFT, and not measured. The main ones are the hybrid HSE06's, with PBE0's and r²SCAN's beside them where those were obtained. The program is the DFT code, a plane-wave PAW code, at 420 eV, with one mean-value k-point in each supercell. In every functional the cell is held at r²SCAN's lattice, and the host's sites and the distances between them are r²SCAN's. At each charge r²SCAN relaxed many starts in the small cell (sites, bonds made or broken, spins and random moves), and the best of those in the main cell. HSE06 then relaxed the best few at the charges that might be stable, with further starts where a carrier might settle on one atom. PBE0, whose gap is wider, relaxed HSE06's lowest states again. Charged cells have Kumagai and Oba's correction (Phys. Rev. B 89, 195205), by our own code, with the static permittivity. Band edges are the perfect crystal's in the same functional, a hybrid's from a coarse mesh plus r²SCAN's change to a fine one, and they aren't shifted to the measured gap. As a check of the size, r²SCAN's lowest structures were relaxed again in the large cell. There is no spin–orbit coupling, dispersion term or vibrational energy. Each run's spin is collinear and fixed. Open shells with no net spin were tried only on dangling bonds in a covalent crystal, or where some moments had turned over by themselves. Holes on separate anions were mostly tried only with parallel spins, so their net spin is undecided.", "known_error": "Against 60 measured levels of pairs, most of them in Si and none a deep one in an oxide, this method's HSE06 missed by 0.09 eV on average and by at most 0.42, so close levels or spins may be in the wrong order, and 14 of the 60 came out metastable or at or beyond a band's edge. Against 18 measured binding energies HSE06 missed by 0.21 eV on average and by at most 0.74, nearly always binding too strongly. Other functionals' values weren't checked against measurements. Levels in wide-gap oxides and nitrides are probably less sure, since they move with the share of exact exchange. The large cell moved about 95% of r²SCAN's levels and bindings by 0.09 eV or less, though it tends to move a layered host's further. Searching 61 defects again, with three times the random moves, found a lower state in HSE06 for 5 of them, by 0.2 to 0.5 eV, and at 7 of 183 stable charges.", "definitions": "The two parts are nearest neighbours of their kinds of site, and an interstitial lies beside its partner or on an atom beside it. A binding energy is the separate parts' energy less the pair's, so it's positive where they attract. At a fixed charge the parts share it in the cheapest way that their counted states allow, which may leave a hole (h⁺) or an electron (e⁻) to the crystal. At a given Fermi level each has its own stable charge, and electrons come and go at that level. A neutral defect is the lowest of its neutral state and its charged ones with their carriers given to the crystal, at the band's edge or self-trapped. Each charge has the lowest sites, shape and spin that were found for it, so a level may join states on unlike sites. Levels are thermodynamic. Stable charges, structures and unlabelled values are HSE06's. A level at or just beyond an edge is of a localised state, and may lie inside the real gap, above all where HSE06's is too narrow. Another functional's values are for the same charges, from its own valence band, and may lie outside its own gap. They're left out where no such state was obtained in it, or its lowest isn't counted. A state isn't counted if a carrier has over 30% of its weight spread on the far half of the atoms, so shallow, hydrogen-like levels are missing, and such a donor or acceptor shows as charged across the gap. Nor is one in which the host breaks down at an extreme charge, by joining its anions with more holes than the parts bring or by further atoms leaving their sites, though most that have a milder charge's shape do count, as do most pairs with v_O at +2. Such states weren't searched in full. A state's energy is its cell's less the perfect cell's, with its electrons exchanged at the valence band's top and no reservoir for its atoms. Its nearest atoms are in Å from its middle. An atom's moment is the spin in its share of the cell, which can be a neighbour's dangling bond's. A small v is a vacancy.", "notes_with_values_in_HSE06_unless_they_name_another_method": ["Some of these results are doubtful; see the notes after them."], "band_gap_eV": {"HSE06": 5.6, "PBE0": 6.32, "r2SCAN": 4.88}, "binding_energies": {"at_fixed_charge": [{"reaction": "Mg_Al(0) + Zn_Al(+1) → Mg_Al–Zn_Al(+1)", "binding_eV": {"HSE06": 0.17, "PBE0": 0.17, "r2SCAN": 0.18, "r2SCAN_in_the_large_cell": 0.19}}, {"reaction": "Mg_Al(0) + Zn_Al(0) → Mg_Al–Zn_Al(0)", "binding_eV": {"HSE06": 0.13, "PBE0": 0.13, "r2SCAN": 0.21, "r2SCAN_in_the_large_cell": 0.18}}, {"reaction": "Mg_Al(-1) + Zn_Al(0) → Mg_Al–Zn_Al(-1)", "binding_eV": {"HSE06": 0.21, "PBE0": 0.21, "r2SCAN": 0.17, "r2SCAN_in_the_large_cell": 0.17}}, {"reaction": "Mg_Al(-1) + Zn_Al(-1) → Mg_Al–Zn_Al(-2)", "binding_eV": {"HSE06": -0.62, "PBE0": -0.62, "r2SCAN": -0.62, "r2SCAN_in_the_large_cell": -0.59}}], "by_fermi_level_in_HSE06": [{"fermi_level": "the valence band's top", "reaction": "Mg_Al(0) + Zn_Al(+1) → Mg_Al–Zn_Al(+1)", "doubt": "Undecided, since in HSE06 it would move by +0.3 eV with the rearranged states that aren't counted.", "binding_eV": {"HSE06": 0.17}}, {"fermi_level": "mid-gap", "reaction": "Mg_Al(-1) + Zn_Al(-1) → Mg_Al–Zn_Al(-2)", "binding_eV": {"HSE06": -0.62}}, {"fermi_level": "the conduction band's bottom", "reaction": "Mg_Al(-1) + Zn_Al(-1) → Mg_Al–Zn_Al(-2)", "binding_eV": {"HSE06": -0.62}}], "between_neutral_defects_in_HSE06": {"binding_eV": {"HSE06": 0.13}, "with_their_carriers_in_the_crystal": []}, "further_apart_in_r2SCAN": {"charge": -2, "about": "Some pairings beyond nearest neighbours, on the nearest pair's kinds of site, each relaxed once at its spin, with no search. A negative energy means that it's bound more strongly.", "pairings": [{"sites_apart_Å": 4.37, "energy_above_the_nearest_pair_eV": {"r2SCAN": -0.27}}, {"sites_apart_Å": 4.37, "energy_above_the_nearest_pair_eV": {"r2SCAN": -0.25}}, {"sites_apart_Å": 4.37, "energy_above_the_nearest_pair_eV": {"r2SCAN": -0.24}}]}}, "stable_charges_in_HSE06": [1, 0, -1, -2], "charge_transition_levels": [{"transition": "(+1/0)", "above_valence_band_eV": {"HSE06": 0.17, "PBE0": 0.52, "r2SCAN": -0.17, "r2SCAN_in_the_large_cell": -0.13}, "below_conduction_band_in_HSE06_eV": 5.43}, {"transition": "(0/-1)", "above_valence_band_eV": {"HSE06": 0.6, "PBE0": 0.96, "r2SCAN": 0.32, "r2SCAN_in_the_large_cell": 0.3}, "below_conduction_band_in_HSE06_eV": 5.0}, {"transition": "(-1/-2)", "above_valence_band_eV": {"HSE06": 1.73, "PBE0": 2.1, "r2SCAN": 1.34, "r2SCAN_in_the_large_cell": 1.33}, "below_conduction_band_in_HSE06_eV": 3.87}], "parts_alone": {"Mg_Al": {"stable_charges_in_HSE06": [0, -1], "charge_transition_levels": [{"transition": "(0/-1)", "above_valence_band_eV": {"HSE06": 0.68, "PBE0": 1.04, "r2SCAN": 0.29, "r2SCAN_in_the_large_cell": 0.3}, "below_conduction_band_in_HSE06_eV": 4.92}]}, "Zn_Al": {"stable_charges_in_HSE06": [1, 0, -1], "charge_transition_levels": [{"transition": "(+1/0)", "above_valence_band_eV": {"HSE06": 0.13, "PBE0": 0.48, "r2SCAN": -0.14, "r2SCAN_in_the_large_cell": -0.15}, "below_conduction_band_in_HSE06_eV": 5.47}, {"transition": "(0/-1)", "above_valence_band_eV": {"HSE06": 0.9, "PBE0": 1.27, "r2SCAN": 0.55, "r2SCAN_in_the_large_cell": 0.56}, "below_conduction_band_in_HSE06_eV": 4.7}]}}, "states": [{"method": "HSE06", "charge": 2, "stable_for_fermi_levels_eV": null, "net_spin_μB": 0, "structure": "One Mg lies on a 4-fold site of Al, with 4 N at 2.02 to 2.13 Å. One Zn lies on a 4-fold site of Al, with 4 N at 1.96 to 2.09 Å. Those two atoms are 3.07 Å apart.", "energy_eV": {"HSE06": -4157.2}, "of_which_Kumagai_Oba_correction_eV": 0.7}, {"method": "HSE06", "charge": 1, "stable_for_fermi_levels_eV": [0.0, 0.17], "net_spin_μB": 3, "structure": "One Mg lies on a 4-fold site of Al, with 4 N at 1.98 to 2.25 Å. One Zn lies on a 4-fold site of Al, with 4 N at 1.92 to 2.07 Å. Those two atoms are 2.91 Å apart. Its largest moments, in μB, are 0.66 on N, 0.55 on N, 0.50 on N, 0.44 on N and 0.11 on Zn.", "energy_eV": {"HSE06": -4158.528}, "of_which_Kumagai_Oba_correction_eV": 0.213, "nearest_atoms": ["Mg 0.73 0.44 1.18", "Zn -0.73 -0.44 -1.18", "N 0.84 0.50 -1.74", "N 2.39 -0.54 0.74", "N 0.72 2.37 0.73", "N -1.00 -0.57 0.80", "N -0.85 -2.38 -1.76", "N -2.49 0.47 -1.77", "N 0.72 0.43 3.43"], "next_state_found": {"method": "HSE06", "higher_by_eV": {"HSE06": 0.0}, "net_spin_μB": 1, "structure": "One Mg lies on a 4-fold site of Al, with 4 N at 1.97 to 2.26 Å. One Zn lies on a 4-fold site of Al, with 4 N at 1.91 to 2.07 Å. Those two atoms are 2.92 Å apart. Its largest moments, in μB, are -0.66 on N, 0.54 on N, 0.50 on N, 0.43 on N and 0.11 on Zn. With opposed moments it may be a broken-symmetry stand-in, in which case the true spin state and the gaps to other spins may differ."}}, {"method": "HSE06", "charge": 0, "stable_for_fermi_levels_eV": [0.17, 0.6], "net_spin_μB": 2, "structure": "One Zn lies on a 4-fold site of Al, with 4 N at 1.93 to 2.14 Å. One Mg lies on a 4-fold site of Al, with 4 N at 2.00 to 2.06 Å. Those two atoms are 3.19 Å apart. Its largest moments, in μB, are 0.65 on N, 0.59 on N, 0.14 on N, 0.12 on N and 0.11 on Zn.", "energy_eV": {"HSE06": -4158.36}, "of_which_Kumagai_Oba_correction_eV": 0, "nearest_atoms": ["Zn -0.84 -0.49 -1.26", "Mg 0.84 0.49 1.26", "N -0.74 -2.34 -1.80", "N -2.40 0.53 -1.80", "N 2.46 -0.52 0.67", "N 0.78 2.40 0.67", "N 0.77 0.45 3.31", "N -0.89 -0.51 0.79", "N 0.94 0.55 -1.82"], "next_state_found": {"method": "HSE06", "higher_by_eV": {"HSE06": 0.02}, "net_spin_μB": 2, "structure": "One Zn lies on a 4-fold site of Al, with 4 N at 1.97 to 2.17 Å. One Mg lies on a 4-fold site of Al, with 4 N at 1.97 to 2.30 Å. Those two atoms are 3.01 Å apart. Its largest moments, in μB, are 0.68 on N and 0.65 on N."}}, {"method": "HSE06", "charge": -1, "stable_for_fermi_levels_eV": [0.6, 1.73], "net_spin_μB": 1, "structure": "One Zn lies on a 4-fold site of Al, with 4 N at 1.97 to 2.11 Å. One Mg lies on a 4-fold site of Al, with 4 N at 2.00 to 2.06 Å. Those two atoms are 3.10 Å apart. Its largest moments, in μB, are 0.64 on N.", "energy_eV": {"HSE06": -4157.761}, "of_which_Kumagai_Oba_correction_eV": 0.169, "nearest_atoms": ["Zn -0.78 -0.45 -1.26", "Mg 0.78 0.45 1.26", "N 0.86 0.50 -1.77", "N -2.46 0.49 -1.77", "N -0.81 -2.38 -1.77", "N 2.42 -0.55 0.68", "N 0.74 2.37 0.68", "N -0.96 -0.55 0.85", "N 0.73 0.42 3.32"], "next_state_found": {"method": "HSE06", "higher_by_eV": {"HSE06": 0.06}, "net_spin_μB": 1, "structure": "One Mg lies on a 4-fold site of Al, with 4 N at 2.00 to 2.08 Å. One Zn lies on a 4-fold site of Al, with 4 N at 1.98 to 2.03 Å. Those two atoms are 3.13 Å apart. Its largest moments, in μB, are 0.63 on N and 0.14 on N."}}, {"method": "HSE06", "charge": -2, "stable_for_fermi_levels_eV": [1.73, 5.6], "net_spin_μB": 0, "structure": "One Zn lies on a 4-fold site of Al, with 4 N at 1.97 to 2.06 Å. One Mg lies on a 4-fold site of Al, with 4 N at 2.01 to 2.04 Å. Those two atoms are 3.06 Å apart.", "energy_eV": {"HSE06": -4156.031}, "of_which_Kumagai_Oba_correction_eV": 0.754, "nearest_atoms": ["Zn -0.77 -0.45 1.25", "Mg 0.77 0.45 -1.25", "N 0.88 0.51 0.76", "N -2.44 0.51 0.60", "N -0.78 -2.37 0.60", "N -0.90 -0.52 -1.89", "N 2.44 -0.52 -1.89", "N 0.78 2.38 -1.89", "N -0.78 -0.45 3.30"]}], "search": {"charges_tried": [-4, -3, -2, -1, 0, 1, 2, 3, 4], "r2SCAN_relaxations_in_the_small_cell": 463, "r2SCAN_relaxations_in_the_main_cell": 51, "HSE06_relaxations": 26}, "host_crystal": {"lattice": "relaxed in r²SCAN", "primitive_cell_Å": ["3.1066 0.0000 0.0000", "-1.5533 2.6904 0.0000", "0.0000 0.0000 4.9785"], "atoms_Å": ["Al 0.0000 1.7936 0.0010", "Al 1.5533 0.8968 2.4902", "N 0.0000 1.7936 1.9008", "N 1.5533 0.8968 4.3900"], "static_permittivity_in_r2SCAN_xx_yy_zz": [7.7, 7.7, 9.1], "supercells": {"small": {"atoms": 72, "nearest_image_Å": 9.6}, "main": {"atoms": 160, "nearest_image_Å": 12.4, "matrix": [[-4, 0, 0], [1, -2, 2], [2, 5, 0]], "k_point": [0.188, 0.145, 0.25]}, "large": {"atoms": 320, "nearest_image_Å": 15.9}}}, "notes_on_the_results": {"notes_with_values_in_HSE06_unless_they_name_another_method": ["Mg_Al–Zn_Al(+1) has another spin within 0.1 eV, so its spin is undecided.", "Mg_Al–Zn_Al(+3) has a state in which atoms of the host have joined or left their sites to take the further holes, which isn't counted. It would lie under the less positive charges for a Fermi level below 0.16 eV."]}, "run_times": ["search of many r²SCAN relaxations, four at a time, in the small cell, 13 runs (72 atoms): 404 to 889 s each on 16 vCPUs (AMD EPYC).", "r²SCAN relaxation, in the main cell, 55 runs: 26 to 176 s each on 8 vCPUs (AMD EPYC, Intel Xeon).", "HSE06 band edges, in the primitive cell (4 atoms): 8 s on 32 vCPUs (AMD EPYC).", "r²SCAN band edges, in the primitive cell, 2 runs (4 atoms): 6 to 10 s each on 32 vCPUs (AMD EPYC).", "HSE06 relaxation, in the main cell, 27 runs: 5 to 14 s each on one H100.", "r²SCAN relaxation, in the large cell: 29 s on 32 vCPUs (AMD EPYC).", "r²SCAN relaxation, in the large cell, 4 runs: 5 to 7 s each on one H100.", "PBE0 relaxation, in the main cell, 5 runs: 4 to 9 s each on one H100.", "PBE0 band edges, in the primitive cell (4 atoms): 9 s on 32 vCPUs (AMD EPYC)."]}